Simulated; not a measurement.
{"formula": "Ce2Ni2Sn", "space_group": "Immm", "property": "Bader charges", "method": {"name": "r²SCAN, with Bader's analysis of the density", "program": "our DFT code", "known_error": "In our tests on over 100 crystals, our DFT code's and VASP's mean charges of an element differed by 0.01 e in the median, and by about 0.3 e at most, in perchlorates, where our DFT code's match a calculation with all the electrons."}, "notes": ["A Bader charge is not an oxidation state: in a salt it's usually smaller, and in an alloy it also counts how the atoms share the space.", "Our own script averages the atoms' charges, and gives any maximum of the density on a bond between two like atoms of a non-metal or metalloid to those atoms.", "Electrons between the atoms, as in an electride, count as an atom's unless the density has a maximum there.", "The values leave out spin–orbit coupling.", "The remaining notes are on the crystal's structure and ground state.", "A real form can lie above another if it is made at high pressure or temperature. DFT can also misrank two forms, as r²SCAN puts rutile above anatase, and hcp Co above bcc.", "r²SCAN leaves the 4f electron of trivalent Ce at the Fermi level, which can make an insulator a metal. A partly filled 4f shell has several states in r²SCAN, and a calculation can end in one that is up to 0.1 eV per atom above the lowest.", "r²SCAN can give a metal moments that are too large, or that the real one lacks, and can choose the wrong order."], "caution": "The crystal's structure or ground state is in some doubt; see the notes after the results.", "values": {"mean_charges_e": {"Ce": 1.25, "Ni": -0.81, "Sn": -0.88}, "mean_basin_volumes_Å3": {"Ce": 21.5, "Ni": 17.8, "Sn": 26.9}}, "structure": {"cell": {"a": 4.349, "b": 5.735, "c": 8.469}, "sites": [["Ce", "4i", 0, 0, 0.3], ["Ni", "4g", 0, 0.2863, 0], ["Sn", "2b", 0, 0.5, 0.5]], "relaxed_in": "r²SCAN", "starting_structure": "a calculated one from the Materials Project"}, "ground_state": {"method": "r²SCAN", "program": "our DFT code", "energy_above_hull_meV_per_atom": 53, "magnetic_order": "ferromagnetic"}, "notes_on_the_results": {"notes": ["The remaining notes are on the crystal's structure and ground state.", "Another structure of this formula, one built by analogy with a form of Pu₂Ni₂Sn, in space group P4/mbm, lies 27 meV per atom below the crystal."]}, "run_times": {"this_property": ["Our DFT code, r²SCAN single point with Bader charges (5 atoms, 1,024 k-points, spin-polarised): 3.9 min on 4 vCPUs (AMD EPYC)."]}}